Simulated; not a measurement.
{"formula": "SeO2", "space_group": "P4_2/mbc", "property": "vacancy", "of": {"defect": "O vacancy", "site": ["O", "8g", 0.3622, 0.8622, 0.25], "charge": 0}, "method": {"name": "r²SCAN+rVV10 supercell, relaxed in a fixed cell", "program": "dft", "known_error": "In 25 pure metals the vacancy's energy was 0.3 eV from the measured one on average and up to 1.1 eV off, and O's in twelve oxides 0.8 eV and up to 1.9; no alloy or metallic compound was checked, and of magnetic compounds only two oxides, whose O vacancies were 0.3 and 0.9 eV too high."}, "notes": ["It is in a supercell of 96 atoms that repeats every 11.7 Å.", "In the compound the chemical potential of O is at most its element's, and wherever it is lower, the vacancy costs less by as much.", "Only the neutral defect was calculated, though in a crystal with a gap a charged one may cost less.", "An element's sites are numbered in the order in which the structure lists them.", "The remaining notes are on the crystal's structure and ground state.", "The gap in r²SCAN+rVV10 is typically 20 to 30% too narrow, by our tests."], "structure": {"cell": {"a": 8.283, "c": 5.065}, "sites": [["Se", "8h", 0.1352, 0.207, 0], ["O", "8g", 0.3622, 0.8622, 0.25], ["O", "8h", 0.0586, 0.8278, 0]], "relaxed_in": "r²SCAN+rVV10", "starting_structure": "a calculated one from the Materials Project"}, "values": {"formation_energy_with_its_atom_put_in_its_element_eV": 2.01, "the_same_with_no_atom_moved_eV": 2.38, "element_as": "O₂ molecules", "change_of_net_moment_muB": 0.0}, "ground_state": {"method": "r²SCAN+rVV10", "program": "dft", "energy_above_hull_meV_per_atom": 0, "magnetic_order": "none"}, "notes_on_the_results": {"notes": ["Of the sites that DFT relaxed, the cheapest is O1.", "Relaxing moves the nearest atoms: 2 Se by 0.14 Å inwards on average. The only distance that shortens by 0.4 Å or more, to under 3.6 Å, is Se–Se, from 3.14 to 2.73 Å.", "The crystal's gap in r²SCAN+rVV10 is 4.03 eV, and the vacancy leaves 2.0 electrons in it, about 0.8 eV above the valence band, and 2.0 empty states in it, about 3.2 eV above the valence band.", "A learned potential (PET-OMat) gave DFT its first guesses, and found no other low minimum by pushing the atoms around this vacancy. From the undistorted crystal, DFT reached the same energy. Also relaxed: O2, 0.17 eV higher (its largest move is Se's 0.22 Å and its highest filled level lies about 1.2 eV above the valence band).", "The remaining notes are on the crystal's structure and ground state.", "The crystal's relaxation began in space group Pbam with 24 atoms in the primitive cell, and ended within 0.03 Å of the higher symmetry of space group P4_2/mbc."]}, "run_times": {"this_property": ["The learned potential PET-OMat, relaxations of a supercell with a vacancy (95 atoms, 2 defect positions): 3.6 min on 16 vCPUs (AMD EPYC).", "r²SCAN+rVV10 relaxation in a fixed cell, 4 runs (9 k-points): from 58 s (95 atoms, 6 steps) to 74 s (95 atoms, 8 steps) on 16 vCPUs (AMD EPYC), summing to 4.5 min.", "r²SCAN+rVV10 single point, 9 runs (95 atoms): from 28 s (9 k-points) to 68 s (9 k-points, spin-polarised) on 16 vCPUs (AMD EPYC), summing to 7.7 min.", "r²SCAN+rVV10 single point, 2 runs (24 atoms): 9 s (36 k-points) and 12 s (64 k-points) on 4 vCPUs (AMD EPYC).", "Together these used 4.2 vCPU-hours.", "Its runs, timed or not, include those on the perfect crystal, but not any shared ones behind its element's energy."]}}